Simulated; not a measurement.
{"formula": "C11H13NO4", "space_group": "P-1", "property": "spin–orbit splittings at the band edges", "method": {"name": "r²SCAN with spin–orbit coupling", "program": "dft", "known_error": "In our tests on 11 semiconductors with no atom heavier than tellurium, r²SCAN's split-off energies were typically 5% under the measured ones (in Carrier and Wei, arXiv:cond-mat/0403409), while its gaps are usually too narrow, and its spin splittings have had only one test against measurement (Sakano et al., arXiv:1205.3005)."}, "notes": ["The bands, and so the gap, were made self-consistent with spin–orbit coupling, with no atom moved.", "The crystal has an inversion, which with time reversal keeps every level twofold, so no band's spins are split.", "Coordinates of k are in the reciprocal axes of the conventional cell.", "The remaining notes are on the crystal's structure and ground state.", "In a crystal of molecules, the gap in r²SCAN+rVV10 was typically 35 to 45% narrower than by G₀W₀ in our tests."], "caution": "The crystal's structure or ground state is in some doubt; see the notes after the results.", "values": {"r²SCAN_gap_without_the_coupling_eV": 3.15, "r²SCAN_gap_with_the_coupling_eV": 3.15, "valence_top_at": "zone-boundary point k = (0, 0.5, 0)", "conduction_bottom_at": "near k = (0.5, 0.46, 0.21)", "valence_spin_splitting_meV": 0, "valence_spin_splitting_coefficient_α_eV_Å": 0, "conduction_spin_splitting_meV": 0, "conduction_spin_splitting_coefficient_α_eV_Å": 0}, "structure": {"cell": {"a": 6.946, "b": 8.729, "c": 9.687, "alpha": 69.33, "beta": 98.95, "gamma": 72.05}, "sites": [["C", "2i", 0.1785, 0.4629, 0.3283], ["C", "2i", 0.1995, 0.27, 0.0392], ["C", "2i", 0.2298, 0.1885, 0.5232], ["C", "2i", 0.2528, 1.0032, 0.5624], ["C", "2i", 0.2751, 0.977, 0.0664], ["C", "2i", 0.2532, 0.9422, 0.4472], ["C", "2i", 0.2965, 0.86, 0.9805], ["C", "2i", 0.2739, 0.8852, 0.714], ["C", "2i", 0.2745, 0.7697, 0.4777], ["C", "2i", 0.2998, 0.7096, 0.7446], ["C", "2i", 0.299, 0.6534, 0.6274], ["H", "2i", 0.024, 0.5396, 0.332], ["H", "2i", 0.0471, 0.2851, 0.0631], ["H", "2i", 0.1933, 0.5094, 0.2122], ["H", "2i", 0.1374, 0.9787, 0.1099], ["H", "2i", 0.1894, 0.3976, 0.9573], ["H", "2i", 0.3028, 0.4702, 0.4059], ["H", "2i", 0.2427, 0.0806, 0.7882], ["H", "2i", 0.2352, 1.0343, 0.3321], ["H", "2i", 0.3225, 0.2246, 0.1468], ["H", "2i", 0.2741, 0.7266, 0.3857], ["H", "2i", 0.3234, 0.6182, 0.8612], ["H", "2i", 0.4167, 0.9115, 0.167], ["H", "2i", 0.3195, 0.5166, 0.6544], ["O", "2i", 0.2067, 0.2796, 0.3743], ["O", "2i", 0.2322, 0.2557, 0.6149], ["O", "2i", 0.2501, 0.1501, 0.9697], ["O", "2i", 0.3332, 0.7019, 0.0502], ["N", "2i", 0.2662, 0.9491, 0.8268]], "relaxed_in": "r²SCAN+rVV10", "starting_structure": "a measured one from the Crystallography Open Database"}, "ground_state": {"method": "r²SCAN+rVV10", "program": "dft", "energy_above_hull_meV_per_atom": 201, "magnetic_order": "none"}, "notes_on_the_results": {"notes": ["Without the coupling, neither edge is a threefold level that lies clear of the other bands, so no split-off energy is given.", "The remaining notes are on the crystal's structure and ground state.", "The crystal's relaxation moved far from the starting structure.", "Its volume ends 10% smaller than in the measured structure from which it began. The calculation leaves out thermal and zero-point expansion."]}, "run_times": {"this_property": ["r²SCAN single point, 2 runs (58 atoms): 5 s (24 k-points) and 18 s (80 k-points) on 16 vCPUs (AMD EPYC).", "r²SCAN single point with band energies, 3 runs (58 atoms, 24 k-points): from 10 s (bands at 15 k-points) to 24 s (bands at 106 k-points) on 16 vCPUs (AMD EPYC), summing to 46 s.", "r²SCAN+SOC single point with band energies (58 atoms, 24 k-points, with a search for the band edges over many further k-points): 22 s on 16 vCPUs (AMD EPYC).", "Together these used 24 vCPU-minutes."]}}